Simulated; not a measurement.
{"material": "amorphous SiO₂/largely crystalline HfO₂ with an oxide layer of 75% Ca and 25% V", "family": "dipole layers between amorphous silica and largely crystalline hafnia", "design": {"dopant": "Ca", "codopant": "V", "share": 25}, "added_cations_1e14_per_cm2": {"Ca": 5.44, "V": 1.81}, "method": "Learned potentials made this structure. NEP89 quenched the two films, and PET-MAD relaxed them, and then, with every mass set to 25 u, melted the middle of the stack at 5000 K, held it at 3200 K for 4.5 ps, cooled it to 1400 K in 9 ps and then to 100 K, and relaxed it. r²SCAN at 500 eV (PAW, Γ point, dipole correction) then relaxed it for up to 12 steps, towards 0.12 eV/Å. Atoms tagged 0 stayed where the potentials put them, and those tagged 2 moved as one body. The undoped stacks' and crystalline oxides' values were calculated beforehand in the DFT code, with the same PAW files. A threshold shift is the vacuum step of a blank, which is the same stack with a layer of HfO₂, less this stack's.", "check_against_measurements": "This method missed its check: for six elements, differences between mean shifts were 0.32 V off, where 0.25 was allowed and predicting no change gives 0.44. That supports a large change's direction, and not its size. The other quantities are unchecked. No measured shift was compared for Ca. No measured shift was compared for V.", "limits": "There is no silicon channel, gate metal or fixed charge, and the layer was put at the interface by hand. The potentials have no explicit long-range electrostatics. PET-MAD's energies favour large dipoles more than r²SCAN's do, so it probably exaggerates differences between layers. The slab's free faces can set its gap. The melt's height is fixed by an assumed volume for each oxide, which the added thickness mostly repeats.", "note": "This is one small glass. Its step scatters from glass to glass by 0.6 to 1.2 V, depending on the layer, so only the mean of many is a prediction. A state's shares are as the DFT code divides it among the atoms, and another division would give other shares.", "zero_of_the_shifts": "The blank only adds HfO₂ to HfO₂, which should shift nothing, yet its vacuum step lies 0.26 ± 0.05 V from that of the stack with no layer, for an unknown cause. So the zero of these shifts is unsure by about that much, and those from the blank were mostly more negative than the measured ones.", "threshold_shift_of_all_cells_V": {"mean": -0.585, "standard_error": 0.078, "cells": 127, "mean_from_the_stack_with_no_layer": -0.326}, "r2SCAN": {"vacuum_step_hafnia_less_silica_eV": -0.11, "slab_gap_eV": 2.709, "highest_filled_state_shares": {"Si": 0.0, "O": 0.93, "Hf": 0.05, "Ca": 0.01, "V": 0.0}, "lowest_empty_state_shares": {"Si": 0.0, "O": 0.28, "Hf": 0.02, "Ca": 0.01, "V": 0.68}, "threshold_shift_V": -1.294, "largest_force_left_eV_per_angstrom": 0.109, "dopants": {"Ca": {"effective_coordination_number": 4.48, "oxygen_bond_angstrom": 2.321, "share_of_its_oxygens_on_Si": 0.47, "share_of_its_oxygens_on_Hf": 0.42}, "V": {"effective_coordination_number": 4.05, "oxygen_bond_angstrom": 1.732, "share_of_its_oxygens_on_Si": 0.0, "share_of_its_oxygens_on_Hf": 0.75}}, "Si_O_Si_bridges": 44, "oxygens_on_one_Si": 7, "O_O_bonds": 0}, "structure_from_the_learned_potentials": {"cell_angstrom": [10.5, 10.5, 29.0], "elements": "Si O Si O O Si Si O Si O O O O Si O Si O O O O Si O Si O O Si Si Si O O O O Si O O Si O O O Si O O O Si O Si O O O O O O O Si Si O O O O O O O Si Si Si O Si O O Si O O O Hf O O O Hf Hf O Hf O O O O O O O O O O Hf O O O Hf O O O Hf O O O O O Hf O O O Hf O Hf O Hf Hf O Hf O O O O O Hf Hf O Hf Hf O O O Hf O Hf Hf O O Hf O O O Hf O Hf Hf O Ca Ca Ca O O O Ca O V O O Ca O Ca O O O V", "tags": "0000110001101111111110100001111010101101010011010100110011100000000011001221112122121221222111111121221122212212212212111222111122122112212221111111111111111111111", "positions_angstrom": [[4.75, 7.036, 8.69], [2.42, 5.132, 5.944], [0.911, 1.338, 6.209], [9.968, 1.146, 5.44], [8.239, 0.489, 12.119], [7.47, 5.76, 9.344], [4.015, 5.354, 6.322], [6.361, 6.863, 8.9], [9.177, 10.267, 5.873], [10.244, 8.195, 9.891], [6.668, 9.34, 13.795], [8.077, 5.046, 8.043], [9.178, 4.433, 12.17], [8.063, 9.492, 13.058], [6.931, 4.603, 10.379], [9.363, 7.559, 11.116], [2.856, 4.463, 10.394], [8.154, 8.507, 11.731], [4.503, 0.92, 9.47], [2.205, 8.648, 9.492], [1.575, 4.671, 9.428], [4.184, 5.686, 7.931], [3.109, 8.416, 10.81], [8.884, 2.545, 8.155], [4.571, 6.675, 5.534], [6.017, 2.934, 6.297], [1.333, 4.062, 6.538], [6.957, 1.414, 11.484], [2.725, 7.588, 12.111], [7.13, 2.856, 12.216], [6.887, 5.399, 12.942], [9.097, 10.41, 7.513], [0.032, 3.666, 11.733], [2.568, 8.235, 5.553], [3.544, 9.884, 11.33], [8.727, 3.839, 7.182], [10.097, 6.999, 12.418], [7.016, 1.297, 9.866], [7.56, 3.459, 6.092], [7.575, 4.423, 11.876], [10.188, 4.301, 6.545], [5.495, 0.928, 11.935], [1.618, 2.688, 5.703], [0.97, 7.788, 8.906], [1.303, 6.216, 9.08], [9.99, 0.631, 11.501], [4.386, 8.223, 7.63], [0.403, 10.017, 12.055], [6.209, 0.022, 7.549], [9.742, 0.699, 9.919], [0.701, 8.116, 7.371], [10.209, 9.089, 5.353], [10.221, 2.12, 12.022], [2.916, 3.646, 11.817], [6.171, 10.5, 5.919], [0.667, 1.459, 7.809], [8.583, 6.419, 10.268], [3.116, 2.037, 11.496], [4.328, 7.443, 10.206], [5.818, 1.536, 5.458], [7.659, 10.104, 5.343], [1.819, 3.884, 8.06], [4.148, 8.184, 6.007], [5.887, 1.155, 8.659], [1.2, 8.951, 6.067], [4.926, 4.071, 5.905], [9.696, 1.158, 8.399], [5.078, 9.391, 5.418], [0.278, 4.009, 10.163], [4.115, 0.847, 11.049], [1.77, 10.483, 6.079], [5.759, 2.565, 7.868], [4.212, 4.195, 19.432], [4.303, 2.441, 23.232], [0.302, 9.445, 21.644], [6.698, 4.124, 20.025], [3.073, 3.704, 15.997], [5.309, 9.378, 19.423], [6.969, 7.691, 22.13], [4.116, 7.654, 19.426], [4.305, 5.94, 23.231], [3.16, 0.692, 23.654], [4.117, 2.118, 17.758], [5.602, 7.69, 23.602], [9.392, 7.628, 19.512], [0.305, 5.943, 21.644], [5.553, 9.444, 21.646], [1.962, 8.07, 15.914], [0.35, 4.191, 23.599], [8.079, 2.441, 21.841], [8.081, 5.941, 21.839], [2.688, 4.224, 18.119], [6.614, 7.77, 19.956], [9.434, 0.684, 19.877], [6.79, 5.898, 18.169], [5.335, 6.067, 19.529], [6.73, 2.418, 18.083], [4.173, 0.646, 19.741], [8.409, 4.191, 23.652], [0.137, 5.922, 19.494], [5.55, 2.442, 21.645], [3.161, 7.692, 23.653], [1.597, 2.456, 18.131], [1.388, 7.698, 19.914], [0.3, 2.44, 21.641], [9.554, 2.44, 23.229], [3.158, 4.192, 23.657], [6.547, 9.822, 17.844], [5.6, 4.19, 23.601], [9.557, 9.44, 23.232], [6.702, 0.703, 20.037], [9.554, 5.94, 23.229], [0.353, 0.692, 23.601], [8.016, 4.119, 18.434], [1.718, 4.191, 22.128], [2.831, 9.442, 21.842], [2.66, 0.593, 18.358], [5.553, 5.941, 21.644], [9.269, 5.662, 17.941], [9.117, 9.585, 17.895], [1.483, 4.22, 19.936], [8.411, 0.693, 23.656], [4.305, 9.442, 23.231], [6.968, 0.691, 22.131], [3.908, 9.478, 17.72], [10.474, 9.365, 19.58], [8.21, 7.491, 17.779], [9.285, 9.266, 14.07], [2.828, 2.442, 21.843], [2.832, 5.94, 21.842], [5.352, 2.409, 19.534], [5.601, 0.693, 23.603], [1.717, 0.691, 22.127], [2.565, 7.806, 17.754], [1.605, 5.909, 17.991], [8.08, 9.442, 21.848], [1.719, 7.691, 22.128], [1.444, 0.669, 20.003], [8.41, 7.688, 23.656], [0.352, 7.693, 23.6], [6.967, 4.191, 22.128], [9.437, 4.127, 19.88], [7.983, 0.74, 18.464], [0.104, 2.435, 19.541], [1.308, 9.505, 18.044], [4.672, 6.384, 12.528], [1.072, 8.326, 13.383], [5.656, 3.692, 14.167], [1.441, 3.928, 12.501], [4.225, 5.968, 17.472], [4.956, 1.681, 15.092], [8.382, 6.895, 14.248], [4.801, 6.108, 14.788], [3.638, 2.098, 16.068], [9.212, 2.4, 17.971], [4.112, 4.225, 12.671], [10.499, 9.317, 16.106], [2.495, 0.852, 16.127], [5.546, 9.626, 15.786], [6.521, 7.514, 16.224], [9.242, 7.503, 16.159], [6.6, 4.649, 15.989], [5.603, 6.016, 16.252]]}, "structure_after_r2SCAN": {"cell_angstrom": [10.5, 10.5, 29.0], "elements": "Si O Si O O Si Si O Si O O O O Si O Si O O O O Si O Si O O Si Si Si O O O O Si O O Si O O O Si O O O Si O Si O O O O O O O Si Si O O O O O O O Si Si Si O Si O O Si O O O Hf O O O Hf Hf O Hf O O O O O O O O O O Hf O O O Hf O O O Hf O O O O O Hf O O O Hf O Hf O Hf Hf O Hf O O O O O Hf Hf O Hf Hf O O O Hf O Hf Hf O O Hf O O O Hf O Hf Hf O Ca Ca Ca O O O Ca O V O O Ca O Ca O O O V", "tags": "0000110001101111111110100001111010101101010011010100110011100000000011001221112122121221222111111121221122212212212212111222111122122112212221111111111111111111111", "positions_angstrom": [[4.75, 7.036, 8.69], [2.42, 5.132, 5.944], [0.911, 1.338, 6.209], [9.968, 1.146, 5.44], [8.144, 0.426, 12.058], [7.466, 5.755, 9.339], [4.015, 5.354, 6.322], [6.361, 6.863, 8.9], [9.177, 10.267, 5.873], [10.221, 8.248, 9.837], [6.426, 9.401, 13.618], [8.077, 5.046, 8.043], [9.142, 4.485, 12.208], [7.844, 9.396, 12.925], [6.918, 4.625, 10.397], [9.327, 7.578, 11.032], [2.793, 4.466, 10.381], [8.023, 8.441, 11.585], [4.49, 0.866, 9.419], [2.208, 8.62, 9.51], [1.516, 4.667, 9.421], [4.184, 5.686, 7.931], [3.11, 8.373, 10.828], [8.884, 2.545, 8.155], [4.571, 6.675, 5.534], [6.017, 2.934, 6.297], [1.333, 4.062, 6.538], [6.905, 1.412, 11.461], [2.711, 7.555, 12.125], [7.149, 2.824, 12.21], [6.813, 5.342, 12.972], [9.097, 10.41, 7.513], [-0.034, 3.663, 11.729], [2.568, 8.235, 5.553], [3.58, 9.831, 11.327], [8.727, 3.839, 7.182], [10.094, 7.027, 12.312], [7.002, 1.308, 9.851], [7.56, 3.459, 6.092], [7.531, 4.4, 11.9], [10.188, 4.301, 6.545], [5.407, 1.031, 11.888], [1.618, 2.688, 5.703], [0.97, 7.788, 8.906], [1.254, 6.21, 9.066], [9.897, 0.634, 11.506], [4.386, 8.223, 7.63], [0.371, 10.076, 12.061], [6.209, 0.022, 7.549], [9.714, 0.703, 9.913], [0.701, 8.116, 7.371], [10.209, 9.089, 5.353], [10.044, 2.143, 12.006], [2.851, 3.529, 11.727], [6.171, 10.5, 5.919], [0.667, 1.459, 7.809], [8.642, 6.388, 10.185], [2.945, 1.936, 11.328], [4.303, 7.388, 10.204], [5.818, 1.536, 5.458], [7.659, 10.104, 5.343], [1.819, 3.884, 8.06], [4.148, 8.184, 6.007], [5.887, 1.155, 8.659], [1.2, 8.951, 6.067], [4.926, 4.071, 5.905], [9.696, 1.158, 8.399], [5.078, 9.391, 5.418], [0.217, 4.008, 10.156], [4.055, 0.815, 10.984], [1.77, 10.483, 6.079], [5.759, 2.565, 7.868], [3.454, 4.121, 19.194], [3.528, 2.386, 22.965], [-0.472, 9.389, 21.377], [5.948, 4.077, 19.712], [2.225, 3.638, 15.74], [4.615, 9.316, 19.175], [6.194, 7.636, 21.862], [3.385, 7.588, 19.146], [3.53, 5.884, 22.964], [2.385, 0.636, 23.387], [3.382, 2.112, 17.466], [4.827, 7.634, 23.334], [8.656, 7.632, 19.237], [-0.47, 5.888, 21.376], [4.778, 9.388, 21.378], [1.414, 8.006, 15.663], [-0.425, 4.136, 23.331], [7.304, 2.386, 21.573], [7.306, 5.886, 21.571], [1.949, 4.147, 17.868], [5.848, 7.716, 19.745], [8.686, 0.67, 19.675], [6.09, 5.962, 17.971], [4.603, 5.987, 19.29], [5.992, 2.3, 17.807], [3.442, 0.606, 19.469], [7.634, 4.136, 23.384], [-0.622, 5.88, 19.201], [4.775, 2.387, 21.378], [2.386, 7.637, 23.386], [0.87, 2.387, 17.887], [0.645, 7.643, 19.659], [-0.475, 2.385, 21.374], [8.78, 2.385, 22.961], [2.384, 4.136, 23.389], [6.017, 9.554, 17.634], [4.826, 4.135, 23.334], [8.782, 9.385, 22.965], [5.945, 0.609, 19.752], [8.779, 5.885, 22.962], [-0.422, 0.637, 23.334], [7.267, 4.104, 18.084], [0.943, 4.136, 21.861], [2.056, 9.387, 21.574], [1.966, 0.546, 18.092], [4.778, 5.885, 21.377], [8.549, 5.647, 17.645], [8.543, 9.656, 17.638], [0.726, 4.178, 19.651], [7.636, 0.638, 23.389], [3.53, 9.386, 22.963], [6.193, 0.636, 21.863], [3.304, 9.448, 17.449], [9.8, 9.347, 19.323], [7.462, 7.6, 17.557], [9.097, 9.142, 13.863], [2.053, 2.387, 21.576], [2.057, 5.885, 21.574], [4.622, 2.358, 19.263], [4.826, 0.638, 23.336], [0.942, 0.635, 21.859], [1.917, 7.739, 17.557], [0.922, 5.876, 17.725], [7.305, 9.386, 21.581], [0.945, 7.636, 21.86], [0.702, 0.599, 19.714], [7.636, 7.633, 23.388], [-0.423, 7.637, 23.333], [6.192, 4.136, 21.86], [8.691, 4.103, 19.576], [7.308, 0.697, 18.243], [-0.649, 2.417, 19.276], [0.703, 9.407, 17.814], [4.573, 6.181, 12.459], [1.034, 8.367, 13.374], [5.485, 3.47, 14.169], [1.404, 3.837, 12.466], [3.608, 5.828, 17.219], [4.23, 1.667, 14.848], [8.513, 6.66, 14.047], [4.369, 5.607, 14.614], [2.866, 2.067, 15.784], [8.489, 2.357, 17.696], [4.141, 3.994, 12.495], [9.949, 9.352, 15.907], [1.752, 0.782, 15.859], [5.002, 9.565, 15.568], [5.736, 7.416, 15.95], [8.543, 7.602, 15.984], [6.203, 4.473, 16.052], [5.059, 5.839, 16.122]]}, "run_times": ["melt and quench of 2 cells with the learned potential PET-MAD, 64 runs (163 atoms): 2,409 to 5,309 s each on 4 vCPUs (AMD EPYC, Intel Xeon).", "r²SCAN relaxation, 127 runs (163 atoms): 123 to 1,104 s each on 16 vCPUs (AMD EPYC, Intel Xeon).", "HSE06 single point, 4 runs (163 atoms): 705 to 958 s each on 16 vCPUs (AMD EPYC, Intel Xeon)."]}